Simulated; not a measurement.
{"formula": "YH3", "space_group": "P-3c1", "property": "effective masses", "method": {"name": "r²SCAN without spin–orbit coupling or phonons, as the bare bands' conductivity masses, averaged over each edge's carriers at 300 K", "program": "The DFT code and BoltzTraP2 26.3.1", "known_error": "Our tests don't cover masses that fail their checks, or that are from a gap under 0.1 eV."}, "notes": ["Carrier masses, by BoltzTraP2 on the DFT code's bands in r²SCAN without spin–orbit coupling, whose gap is 0.07 eV. They are averaged over the carriers in all of a band edge's valleys at 300 K, with one relaxation time. The figures in these notes are only a guide, and aren't given as values."], "caution": "Some of these results are doubtful; see the notes after them.", "values": {"electron_mass_mₑ": null, "hole_mass_mₑ": null}, "structure": {"cell": {"a": 6.333, "c": 6.608}, "sites": [["Y", "6f", 0.3374, 0, 0.25], ["H", "2a", 0, 0, 0.25], ["H", "4d", "1/3", "2/3", 0.1887], ["H", "12g", 0.0315, 0.3526, 0.9091]], "relaxed_in": "r²SCAN", "starting_structure": "a measured one, of the deuterated compound, from the Crystallography Open Database"}, "ground_state": {"method": "r²SCAN", "program": "dft", "energy_above_hull_meV_per_atom": 0, "magnetic_order": "none"}, "notes_on_the_results": {"notes": ["Electrons, whose edge lies at Γ: 0.43 mₑ in the ab plane and 0.49 along c, with a harmonic mean of 0.45. Their density-of-states mass, with all bands and valleys, is 0.45 mₑ. At the edge's own wavevector, the next band lies 1.74 eV higher. Among the states within 0.1 eV of the edge, that vertical distance falls to about 1.20 eV.", "Holes, whose edge lies at Γ: 0.39 mₑ in the ab plane and 0.33 along c, with a harmonic mean of 0.37. Their density-of-states mass, with all bands and valleys, is 0.37 mₑ. At the edge's own wavevector, the next band lies 1.75 eV lower. Among the states within 0.1 eV of the edge, that vertical distance falls to about 1.58 eV.", "With a gap under 0.1 eV the masses are unsure, since a slight error in the levels could close it, or change a light mass greatly.", "The remaining notes are on the crystal's structure and ground state.", "In r²SCAN, a gap as narrow as this crystal's is often half the real one, or less."]}, "run_times": {"this_property": ["r²SCAN single point with band energies, 5 runs (24 atoms, 243 k-points): from 6 s (bands at 42 k-points) to 9 s (bands at 320 k-points) on 16 vCPUs (AMD EPYC), summing to 36 s.", "BoltzTraP2, band interpolation and Boltzmann transport (24 atoms, 2 bands, 122 irreducible k-points): 3 s on 4 vCPUs (Intel Xeon).", "Together these used 9.8 vCPU-minutes."]}}